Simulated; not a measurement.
{"formula": "Rb2AgPuCl6", "space_group": "I4/m", "property": "magnetic ground state among collinear orders", "method": {"name": "r²SCAN+rVV10", "program": "dft", "known_error": "On compounds of Ce, Yb and the actinides in our tests, it told rightly whether a magnet has a net moment or is an antiferromagnet in 29 of 41, and gave moments to 30 of 43 that have no magnetic order."}, "notes": ["The moments are spins alone, and a site's is that within a sphere whose radius is about 0.4 of its atom's shortest bond.", "The values with spin–orbit coupling rest on a further run, with no atom moved and the spins started along c. All the others leave it out. A small change in an actinide's spin doesn't show that the coupling matters little.", "A partly filled 5f shell has several states in r²SCAN, and a calculation can end in one that is up to 0.1 eV per atom above the lowest, with another gap and another ranking of the magnetic orders.", "The moments on plutonium are the spins alone, without the orbital moment, which opposes the spin and is usually as large or larger. The real moments on plutonium, and their order, may be quite different, or they may vanish. With five 5f electrons plutonium's real moment is about 1 μB at most, and with six it is zero, so a larger spin here doesn't mean a larger real moment.", "r²SCAN puts the filled 5f levels of plutonium too high and the empty ones too low, so the real gap may be much wider than r²SCAN's, as it was by 1.5 to 2 eV in our tests of three dioxides.", "With spin–orbit coupling a gap in r²SCAN+rVV10 is usually too narrow, so it needn't be nearer the real one than the gap without."], "caution": "Some of these results are doubtful; see the notes after them.", "values": {"magnetic_order": "ferromagnetic", "kind_of_order_is_decided_in_this_method": false, "net_moment_μB_per_formula_unit": 5.0, "magnetisation_T": 0.2, "site_moments_μB": {"Pu": 4.69}, "with_spin_orbit": {"sizes_of_spin_moments_μB": {"Pu": 4.52}, "net_spin_moment_μB_per_formula_unit": 4.85}, "without_it_on_the_same_k_points": {"sizes_of_spin_moments_μB": {"Pu": 4.69}, "net_spin_moment_μB_per_formula_unit": 5.0}, "list_of_orders_from_another_structure_or_filling": [{"order": "spins opposed in all of the Pu–Pu pairs at 7.34 Å and half at 7.55 Å", "energy_meV_per_magnetic_atom": -422}, {"order": "spins opposed in half of the Pu–Pu pairs at 7.34 Å and half at 7.55 Å", "energy_meV_per_magnetic_atom": -421}, {"order": "parallel spins", "energy_meV_per_magnetic_atom": 0}, {"order": "spins opposed in none of the Pu–Pu pairs at 7.34 Å and all at 7.55 Å", "energy_meV_per_magnetic_atom": 2.8}]}, "structure": {"cell": {"a": 7.349, "c": 10.961}, "sites": [["Rb", "4d", 0, 0.5, 0.25], ["Ag", "2a", 0, 0, 0], ["Pu", "2b", 0, 0, 0.5], ["Cl", "4e", 0, 0, 0.2533], ["Cl", "8h", 0.1823, 0.3151, 0]], "relaxed_in": "r²SCAN+rVV10", "starting_structure": "a calculated one from the Open Quantum Materials Database"}, "ground_state": {"method": "r²SCAN+rVV10", "program": "dft", "energy_above_hull_meV_per_atom": 40}, "notes_on_the_results": {"notes": ["By their coarse meshes of k-points, the list's energies can be several meV off.", "The magnetic order is undecided, since the lowest states are too close to rank with confidence. One of them has opposed spins and no net moment, and the values are for another.", "This is the lowest state found from six collinear starts. The list's distances and energies, per Pu, are from rougher runs with fewer k-points, on the structure to which parallel spins first relaxed. With the two compared states relaxed and with the full k-points, the best other state lies 0.1 meV per Pu higher. In the list, the states at 0 and +2.8 are metals.", "Parallel spins gain 425 meV per Pu on leaving the crystal's symmetry, under which the electrons share a degenerate level's orbitals equally. That comes from filling some of those orbitals rather than others, together with the distortion, and mostly from the filling if the atoms hardly move.", "Spin–orbit coupling, which the search of orders leaves out, splits an f shell's levels by itself, so the real crystal may gain nothing by distorting.", "A distortion to a lower symmetry strains the crystal by up to 0.3%, which is averaged out in the structure that is given.", "The list is from before parallel spins gained 425 meV per Pu, so its differences hold much of that gain, and aren't couplings of the spins."]}}